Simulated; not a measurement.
{"formula": "WFe3Al2", "space_group": "P4/mmm", "property": "electric field gradients and quadrupole couplings", "method": {"name": "r²SCAN", "program": "dft", "known_error": "In our tests on 74 crystals, none a known magnet or with a U, 83 quadrupole couplings lay typically 10% from the measured ones, but small ones can be far off, and in four salts with nearly degenerate d orbitals Fe's Mössbauer splittings were mostly 1.6 to 3 times too large."}, "notes": ["The gradients are for atoms at rest. Vzz is the tensor's principal value of largest size. A coupling is the size of eQVzz/h, for the isotope's tabulated quadrupole moment Q (Stone, IAEA, INDC(NDS)-0833, 2021). A site's number counts its element's sites in the structure's order.", "Spin–orbit coupling is left out, which can move the gradients at and beside W. In our tests it moved some heavy elements' by next to nothing, and Bi's in Bi₂Se₃ by over half.", "We haven't compared a gradient at W with measurement, so the known error doesn't cover it.", "The gradients are those of the magnetic state, whose order, uneven filling of the orbitals or slight distortion can give a site a gradient or an asymmetry that the structure's symmetry forbids. Where it makes a site's atoms differ, the largest is given. An NQR line leaves out the hyperfine field of that order, which would split it.", "The remaining notes are on the crystal's structure and ground state.", "r²SCAN puts the magnetic metals Cr, Fe and Co too low in energy beside many of their compounds, so one that has been made can seem unstable, most of all where that element is among its competing phases.", "r²SCAN can give a metal moments that are too large, or that the real one lacks, and can choose the wrong order."], "caution": "Some of these results are doubtful; see the notes after them.", "values": {"sites": {"W": {"Vzz_1e21_V_per_m2": 9.08, "asymmetry": 0.0}, "Fe1": {"Vzz_1e21_V_per_m2": 0.36, "asymmetry": 0.0}, "Fe2": {"Vzz_1e21_V_per_m2": -0.88, "asymmetry": 0.0}, "Al": {"Vzz_1e21_V_per_m2": -0.41, "asymmetry": 0.0, "Vzz_axis": "along c", "isotope": "27Al", "quadrupole_coupling_size_MHz": 1.45, "highest_NQR_line_MHz": 0.436}}}, "structure": {"cell": {"a": 2.958, "c": 8.795}, "sites": [["W", "1a", 0, 0, 0], ["Fe", "1d", 0.5, 0.5, 0.5], ["Fe", "2h", 0.5, 0.5, 0.1742], ["Al", "2g", 0, 0, 0.3381]], "relaxed_in": "r²SCAN", "starting_structure": "a calculated one from the Alexandria database"}, "ground_state": {"method": "r²SCAN", "program": "dft", "energy_above_hull_meV_per_atom": 105, "magnetic_order": "antiferromagnetic"}, "notes_on_the_results": {"notes": ["By Löwdin's projections, Al's p orbital along the axis of Vzz holds 0.90 electrons, and the two across it 0.84 each on average. These counts move charge from anions to cations, so they compare only between sites with like neighbours, and to about 0.03 electron. In our tests an imbalance of under 0.2 electron followed the gradient poorly.", "At W, Fe1 and Fe2, a coarser mesh of k-points may change the gradient by up to a quarter, or by 0.04 × 10²¹ V/m² where it is small."]}, "run_times": {"this_property": ["r²SCAN single point with electric field gradients, 2 runs (12 atoms, spin-polarised): 18 s (576 k-points) and 30 s (1,125 k-points) on 16 vCPUs (AMD EPYC).", "r²SCAN single point (12 atoms, 576 k-points, spin-polarised): 19 s on 16 vCPUs (AMD EPYC).", "Together these used 18 vCPU-minutes."]}}